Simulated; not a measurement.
{"formula": "InWO4", "space_group": "P2_1/c", "property": "refractive index and optical absorption", "method": {"name": "r²SCAN+U by independent particles, moved to HSE06's gap, without excitons, local fields, phonons or spin–orbit coupling", "program": "dft", "known_error": "We have no test on magnets, and in our tests on 54 other crystals with direct gaps over 1.2 eV, it missed the refractive index measured below the gap by 3% on average."}, "notes": ["Those differ slightly, which adds to the error of any difference between the runs, and can by itself fail a check.", "In a magnet one shift for all transitions is crude, and those within an ion's own shell, which colour many such crystals, are missing. If p, d or f levels of W form a band edge, spin–orbit coupling mixes them, which can brighten a weak or forbidden transition, though not one that parity forbids, and can shrink the spread between polarisations.", "Spin–orbit coupling, which is left out, may change the gap and this spectrum.", "The onsets share the error of HSE06's gap. In our one test on a magnet of a 4d or 5d metal HSE06's gap was about 2 eV wider than the measured one, and in 44 magnetic insulators of 3d metals it missed by 0.7 eV on average.", "The remaining notes are on the crystal's structure and ground state.", "The gap in r²SCAN+U may be too narrow, but a U on Mo or W can also open a gap in a crystal that is really a metal.", "The magnetic orders were compared without spin–orbit coupling, which is strong on W, and can change which is lowest.", "r²SCAN+U can choose the wrong magnetic order, or give one to a crystal that really has none.", "A U can give moments to a compound with one d electron that really has none, as it does the metal SrVO₃, and VO₂, whose ions really pair."], "caution": "Some of these results are doubtful; see the notes after them.", "structure": {"cell": {"a": 5.777, "b": 4.72, "c": 5.68, "beta": 110.22}, "sites": [["In", "2a", 0, 0, 0], ["W", "2d", 0.5, 0, 0.5], ["O", "4e", 0.1691, 0.1672, 0.3682], ["O", "4e", 0.3725, 0.7176, 0.6731]], "relaxed_in": "r²SCAN+U (U = 3 eV on W)", "starting_structure": "a calculated one from the Alexandria database"}, "values": {"refractive_index_at_long_wavelengths": 2.46, "electronic_permittivity": 6.05, "refractive_index_at_589_nm": 2.31, "refractive_index_at_589_nm_by_polarisation": {"at 10° from c": 2.11, "along b": 2.18, "nearly perpendicular to the bc plane": 2.61}, "birefringence_at_long_wavelengths": 0.152, "birefringence_at_589_nm": 0.493, "abbe_number": null, "onset_of_direct_absorption_at_1_per_μm_eV": 1.23, "onset_above_band_gap_eV": 0.51, "onset_of_direct_absorption_at_10_per_μm_eV": 1.25, "direct_absorption_at_589_nm_per_μm": 1.8, "efficiency_of_an_ideal_solar_cell_0.5_μm_thick_by_direct_absorption_percent": 14.6}, "ground_state": {"method": "r²SCAN+U", "program": "dft", "energy_above_hull_meV_per_atom": 38, "magnetic_order": "antiferromagnetic"}, "notes_on_the_results": {"notes": ["Every transition is moved down by 0.07 eV, which makes the least direct gap 1.23 eV, as in HSE06. The band gap in HSE06 is 0.73 eV, and without phonons nothing is absorbed between the two.", "The transition across r²SCAN+U's least direct gap is weak: its Kane energy 2|p|²/m is 0.18 eV, as a mean over polarisations. The first transition at that point whose mean Kane energy is 1 eV or more lies 2.78 eV higher. But absorption is strong just above that gap, so the transition across the least direct gap doesn't describe the edge.", "Some polarisation reaches 1 per μm at 1.23 eV, and at 1.90 eV all of them do, a spread of 0.67 eV. The first polarisation lies along b and the last perpendicular to the bc plane, 90° apart.", "Up to 8 eV, the mean ε₂, smoothed, has peaks of 2.9 at 1.3 eV, 1.7 at 3.3 eV and 6.7 at 4.7 eV.", "Light of 589 nm lies above the direct gap, so the index there is the real part of a complex one, which we haven't tested and which can change fast with the wavelength. The mean index rises by 0.2222 from 656 to 486 nm, for an Abbe number of 5.9, which doesn't count, since the crystal absorbs at or near those wavelengths.", "Sunlight (AM1.5G) offers 59.3 mA/cm² above the band gap of 0.73 eV, of which a film 500 nm thick on a mirror, with no reflection at its front, absorbs 36.5 by direct transitions. With only the radiative loss of a perfect absorber with that gap, a film's efficiency would be 14.6%. With so indirect a gap a real film also absorbs with a phonon's help, as silicon does, and could be far more efficient.", "HSE06 can hold up moments and open a false gap in a compound of a 4d or 5d metal that is really a metal, as many ruthenates and molybdates are.", "The remaining notes are on the crystal's structure and ground state.", "The crystal lies 38 meV per atom above another structure of this formula, one built by analogy with a form of AlWO₄, in space group Cmmm."]}, "run_times": {"this_property": ["HSE06 single point with band energies (24 atoms, 24 k-points, bands at 6 k-points, spin-polarised): 58 s on 16 vCPUs (AMD EPYC).", "PBEsol+U single point, 2 runs (24 atoms, 8 k-points, spin-polarised): 8 to 9 s each on 4 vCPUs (AMD EPYC).", "PBEsol+U search for the lowest filling of the orbitals (24 atoms, 8 k-points, spin-polarised, light settings): 62 s on 4 vCPUs (AMD EPYC).", "HSE06 single point with band energies (24 atoms, 24 k-points, bands at 6 k-points, spin-polarised): 5.8 min on 16 vCPUs (AMD EPYC).", "r²SCAN+U single point with independent-particle optics, 2 runs (24 atoms, 128 k-points, spin-polarised): 54 s (1 k-point for the optics, 51 empty bands) and 16 min (86 empty bands) on 16 vCPUs (AMD EPYC).", "Together these used 6.4 vCPU-hours."]}}